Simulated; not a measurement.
{"property": "core-level binding energies and their shifts (XPS)", "molecule": "MeOH", "molecule_name": "methanol", "structure_from": "One conformer of a single free molecule, which r²SCAN+rVV10 in our DFT code relaxed from the learned potential OrbMol's. Some such vapours are largely dimers, and some of these compounds may never have been made.", "series": ["Core levels of water and the alcohols, ROH, as free molecules, changing the group R"], "definition": "A binding energy is the energy that takes one electron out of that atom's core shell, with the other electrons relaxed and the nuclei held, as in the main line of an X-ray photoelectron spectrum (XPS). It counts from the vacuum level. A shift is this line less the other, so that a positive one is a higher binding energy. Its initial-state part is the change in the depth of the shell's Kohn–Sham level without a hole, and its final-state part is the rest, which is negative where the hole is better screened. Satellites, multiplets and vibrations are left out.", "method": "Plane-wave PAW DFT in VASP 6.6.1, in r²SCAN, HSE06, RPBE and PBEsol, all on that one structure, with a cutoff of 450 eV, real-space projectors, Gaussian smearing of 0.05 eV and a cube 13 Å wide, with the Coulomb kernel cut off. The PAW files are C, O and H. Each energy is the difference of two self-consistent total energies, with and without the hole (ΔSCF). The hole is spherical and has no spin, and the rest of the core is frozen. The runs have no spin. The electron leaves the molecule. With a hole the bands' fillings are held, with few or no empty bands, so VASP's warnings of too few bands and of their order are expected. The energy is minimised until a step gains under 3 meV, or for at most 40 steps (twice, if those still gain over 30), in PBEsol from the ground state's orbitals, and then in each other functional from the last one's. That aims at the state which grows out of the ground state, though where the hole pulls an empty level down, electrons can drift into it. Charges are Bader's, from critic2, and count the hole's own. They're only a rough guide to a shift, since a hole makes its atom's basin swell, and the border between two atoms of one element moves easily.", "scale": "The calculation gives only differences, so each functional is made to match one measured line of each element, which no shift depends on: C 1s at 290.84 eV in CH4 gas (as given by Wang and Chong, 2025); O 1s at 539.9 eV in H2O gas (as given by Ozaki et al., 2016).", "known_errors": "Our lab check was on free molecules. r²SCAN missed 90 measured shifts between two gases or two atoms of one by 0.14 eV on average, or 7% of their mean size (HSE06 by 0.16 eV, RPBE by 0.21 eV and PBEsol by 0.17 eV), and by 0.8 at most, and had the right sign in 86 of the 86 of 0.2 eV or more. That met our own marks. On the molecules by which we chose the PAW files, r²SCAN's shifts differed on average from those of all-electron PySCF, whose whole core relaxes, by 0.05 eV for C (1%; 10 molecules; 0.03 eV in the final-state part alone) and 0.03 eV for O (2%; 8 molecules; 0.05 eV in the final-state part alone). A line also depends on its structure: bonds 0.02 Å shorter moved one molecule's Hf 4f by 0.22 eV.", "second_code": "PySCF repeated the shifts on the same structures, also with a spherical hole that has no spin, but always in the line's own shell, and with the whole core relaxed. Its r²SCAN has all electrons, scalar relativity (X2C), and Dyall's triple-zeta basis, with its core functions on the hole's atom. That missed 84 of our check's measured shifts by 0.14 eV on average, or 7%, where VASP's r²SCAN missed them by 0.13. Its CCSD(T) correlates the valence of a Hartree–Fock state, in which our own script holds the hole as a fixed potential. It has no relativity, and def2-TZVP, which is uncontracted on the hole's atom. That missed 59 of our check's measured shifts by 0.07 eV on average, or 3%, where VASP's r²SCAN missed them by 0.10.", "lines": [{"line": "C 1s", "atom": "C1", "which_is": "C bonded to 3 H and O", "atoms_like_it_with_itself": 1, "bond_lengths_ang": {"H": [1.09, 1.1, 1.1], "O": [1.42]}, "binding_energy_eV": {"r²SCAN": 292.5, "HSE06": 292.52, "RPBE": 292.44, "PBEsol": 292.48}, "shifts": [{"from": "free CH4's C bonded to 4 H", "eV": {"r²SCAN": 1.66, "HSE06": 1.68, "RPBE": 1.59, "PBEsol": 1.64}, "initial-state_part_in_r²SCAN_eV": 1.7, "final-state_part_in_r²SCAN_eV": -0.04}], "that_shift_in_PySCF": {"eV": {"r²SCAN": 1.63, "CCSD(T)": 1.63}}, "in_r²SCAN": {"bader_charge_without_and_with_the_hole_e": [0.5, -0.57]}}, {"line": "O 1s", "atom": "O2", "which_is": "O bonded to H and C", "atoms_like_it_with_itself": 1, "bond_lengths_ang": {"H": [0.96], "C": [1.42]}, "binding_energy_eV": {"r²SCAN": 539.1, "HSE06": 539.1, "RPBE": 539.09, "PBEsol": 539.18}, "shifts": [{"from": "free H2O's O bonded to 2 H", "eV": {"r²SCAN": -0.8, "HSE06": -0.8, "RPBE": -0.81, "PBEsol": -0.72}, "initial-state_part_in_r²SCAN_eV": -0.09, "final-state_part_in_r²SCAN_eV": -0.71}], "that_shift_in_PySCF": {"eV": {"r²SCAN": -0.79, "CCSD(T)": -0.77}}, "in_r²SCAN": {"bader_charge_without_and_with_the_hole_e": [-1.15, -0.68]}}], "agreement_of_the_functionals": {"shifts_whose_sign_they_agree_on": 2, "shifts_whose_sign_they_disagree_on": 0, "their_mean_span": "0.09 eV, or 7% of the shifts' mean size"}, "structure": {"about": "In Å. The atoms with lines are numbered.", "atoms": ["C1 0.00 0.00 0.00", "O2 1.30 -0.45 -0.33", "H -0.29 -0.30 1.01", "H -0.10 1.09 -0.09", "H -0.68 -0.47 -0.71", "H 1.93 -0.04 0.27"]}, "run_times": ["a molecule's ground state and core hole in PySCF, in r²SCAN, 2 runs (6 atoms): 10 s each on 16 vCPUs (AMD EPYC).", "a molecule's ground state and core hole in PySCF, in CCSD(T), 2 runs (6 atoms): 10 to 12 s each on 16 vCPUs (AMD EPYC)."]}